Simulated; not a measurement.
{"formula": "K3HoV2O8", "space_group": "P-3m1", "property": "Seebeck coefficient against doping and temperature", "of": {"carriers": "holes"}, "method": {"name": "Boltzmann equation at a constant relaxation time, on r²SCAN's bands with spin–orbit coupling", "program": "VASP 6.6.1 and BoltzTraP2 26.3.1", "known_error": "In our only tests with gaps over 1 eV in r²SCAN, on three oxides and TiCoSb, whose gaps reach 2.2 eV, it fell short of all 14 measured coefficients, typically by a third."}, "notes": ["The bands are VASP's, with its own PAW files, since our DFT code can't give spin–orbit coupling with the PAW files that we made to hold 4f in the core. So their gap without the coupling can differ from the ground state's.", "BoltzTraP2 interpolated the bands from 96 k-points that symmetry leaves distinct, and misses further points near the edges by about 3 meV.", "Each mass is that of one parabolic band with as many holes and the same conductivity or Seebeck coefficient.", "The values without an axis are for grains of all orientations side by side.", "While one sign of carrier conducts, the coefficient depends on how the relaxation time changes with energy, and not on its length. The second set of values has scattering in proportion to the density of states, which in doped crystals missed measurements by more, nearly always falling short, and sometimes had the wrong sign.", "Doping only moves the Fermi level in the static crystal's bands, which is crude at 10²¹ per cm³. Phonon drag and polarons are left out, and whether the crystal can be so doped or so heated isn't calculated.", "The remaining notes are on the crystal's structure and ground state.", "Ho is calculated as trivalent, with its 4f electrons held in the core, so their moment and levels are left out. Its PAW file is pslibrary's, regenerated with an added f projector that was set by agreement with VASP.", "The gap in r²SCAN is usually too narrow, but the 4f levels that are left out, above all Pr's and Tb's, can really lie inside a wide gap, and make the real one narrower still."], "caution": "Some of these results are doubtful; see the notes after them.", "structure": {"cell": {"a": 5.902, "c": 7.51}, "sites": [["K", "1a", 0, 0, 0], ["K", "2d", "1/3", "2/3", 0.3182], ["Ho", "1b", 0, 0, 0.5], ["V", "2d", "1/3", "2/3", 0.7599], ["O", "2d", "1/3", "2/3", 0.9789], ["O", "6i", 0.1746, 0.8254, 0.6779]], "relaxed_in": "r²SCAN", "starting_structure": "a calculated one from the Open Quantum Materials Database"}, "values": {"net_doping_per_cm3": [1e+18, 1e+19, 1e+20, 1e+21], "seebeck_coefficient_microvolt_per_K": {"300 K": [763, 565, 367, 173], "600 K": [821, 623, 425, 227], "900 K": [854, 656, 458, 259]}, "seebeck_coefficient_with_scattering_by_density_of_states_microvolt_per_K": {"300 K": [714, 516, 320, 138], "600 K": [794, 596, 398, 203], "900 K": [837, 639, 441, 244]}, "seebeck_coefficient_by_axis_microvolt_per_K": {"a": {"300 K": [766, 568, 370, 177], "600 K": [826, 628, 429, 232], "900 K": [859, 661, 463, 264]}, "c": {"300 K": [756, 558, 360, 166], "600 K": [810, 611, 413, 214], "900 K": [841, 642, 444, 245]}}, "conductivity_over_relaxation_time_1e18_per_ohm_m_s": {"300 K": [0.0085, 0.085, 0.84, 7.9], "600 K": [0.0062, 0.062, 0.62, 5.8], "900 K": [0.0048, 0.048, 0.47, 4.5]}, "conductivity_over_relaxation_time_by_axis_1e18_per_ohm_m_s": {"a": {"300 K": [0.0088, 0.088, 0.88, 8.3], "600 K": [0.0066, 0.066, 0.66, 6.3], "900 K": [0.0052, 0.052, 0.52, 5.0]}, "c": {"300 K": [0.0078, 0.078, 0.78, 7.2], "600 K": [0.0053, 0.053, 0.53, 4.9], "900 K": [0.0038, 0.038, 0.38, 3.6]}}, "fermi_level_below_the_valence_band_top_eV": {"300 K": [-0.17, -0.11, -0.05, 0.02], "600 K": [-0.4, -0.28, -0.16, -0.03], "900 K": [-0.64, -0.46, -0.28, -0.09]}, "conductivity_mass_in_electron_masses": {"300 K": [3.3, 3.3, 3.3, 3.6], "600 K": [4.6, 4.6, 4.6, 4.8], "900 K": [5.9, 5.9, 5.9, 6.2]}, "seebeck_mass_in_electron_masses": {"300 K": [8.1, 8.1, 8.0, 7.6], "600 K": [6.3, 6.3, 6.3, 6.0], "900 K": [5.5, 5.5, 5.4, 5.3]}, "highest_power_factor_over_relaxation_time_1e10_W_per_m_K2_s": {"300 K": 24, "600 K": 30, "900 K": 30}, "doping_at_that_power_factor_per_cm3": {"300 K": 1e+21, "600 K": 1e+21, "900 K": 1e+21}, "seebeck_coefficient_at_that_power_factor_microvolt_per_K": {"300 K": 176, "600 K": 227, "900 K": 259}, "gap_of_these_bands_eV": 3.77}, "ground_state": {"method": "r²SCAN", "program": "our DFT code", "energy_above_hull_meV_per_atom": 0, "magnetic_order_without_4f_moments": "none"}, "notes_on_the_results": {"notes": ["The bands have a gap of 3.77 eV, against a gap of 3.79 eV without spin–orbit coupling. The 4f electrons of Ho are held in the core. That leaves out their moments, which would scatter the carriers, and their levels, which may lie in the gap and trap them.", "Within 0.3 eV of their top, the valence bands have maxima at M (3 valleys), at A (one valley, 0.07 eV lower), at Γ (one valley, 0.14 eV lower) and at Γ (one valley, shared by 2 bands, 0.20 eV lower). Valleys with a barrier of under 15 meV between them count as one.", "The highest power factor is sought among the dopings of 10¹⁷ to 10²¹ per cm³ that give the coefficient the carriers' own sign, and leave the Fermi level within 0.5 eV of the gap. At 600 and 900 K it is still rising at one of those limits."]}, "run_times": {"this_property": ["VASP, r²SCAN single point, 2 runs (14 atoms): 87 s (18 k-points, light settings) and 4.2 min (100 k-points) on 4 vCPUs (AMD EPYC).", "VASP, r²SCAN single point with band energies (14 atoms, 48 k-points, bands at 64 k-points): 12 min on 4 vCPUs (AMD EPYC).", "VASP, r²SCAN+SOC single point with band energies, 2 runs (14 atoms, 48 k-points): 14 min (bands at 31 k-points) and 32 min (bands at 105 k-points) on 16 vCPUs (AMD EPYC).", "BoltzTraP2, band interpolation and Boltzmann transport (14 atoms, 13 bands, 96 irreducible k-points): 6 s on 4 vCPUs (AMD EPYC).", "BoltzTraP2, band interpolation and search for valleys (14 atoms, 13 bands, 96 irreducible k-points): 2 s on 4 vCPUs (AMD EPYC).", "Together these used 13 vCPU-hours."]}}